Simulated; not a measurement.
{"property": "migration barrier, by several methods", "host": "Cu2O", "host_structure": "cuprite", "defect": "interstitial C", "charge": 0, "unpaired_electrons": 0, "definition": "The highest point of the lowest path that was found on which the guest can travel without end in at least one direction, counted from the defect's lowest form (a form is a relaxed local minimum), at a fixed charge and spin. As for diffusion in equilibrium, the path needn't pass through that form, though a guest that starts there has to get out of it first. The guest may take a host atom's site while that atom stays beside it (within 3.3 Å for the lowest form, unless the path has a lower one, and about 4.7 Å on the way, or 0.3 Å more in the larger cell). It leaves out the energy to form the defect, and any trapping at others. That path is r²SCAN's, for travel in all three dimensions. A rough first look in r²SCAN tried the charges +4, +2, 0 and −2, and set aside +4, for which it had no lowest form that held its carriers. This one was taken as the lowest of the rest over part of the gap. It needn't be the stable one at a given Fermi level.", "in_every_method": "The structures are r²SCAN's, in fixed supercells on the host's r²SCAN lattice, and the other methods' values are at those. A method shares the doubts of those that it builds on. There is no zero-point, thermal or spin–orbit term, and the two functionals have no added dispersion term. The values are for supercells with no spin polarisation, and a state with opposite moments on two parts of the defect can be lower.", "check_against_measurements": "The only measured barriers of interstitials in oxides were of H, Li and He in TiO₂, SnO₂ and In₂O₃. The methods agreed far better with each other than with those. The search can miss a lower form or path, which no later method would mend, and a measured barrier can include trapping or be along a harder direction.", "methods": [{"method": "r²SCAN", "program": "dft", "how": "Plane-wave PAW DFT, on the host's r²SCAN lattice, with the supercell fixed and all atoms free. Forms were relaxed from many starts and joined by climbing-image elastic bands, in r²SCAN at 420 eV, in 96 sites with one mean-value k-point. The search then went on from its low forms and hops in 192 sites with one mean-value k-point. In all it took 299 relaxations and 325 bands in r²SCAN. r²SCAN's barrier is from single points on the deciding structures, at 520 eV with 2×2×2 k-points. Those runs were made earlier, and aren't among the times below.", "known_error": "It missed 5 measured barriers in oxides by 0.42 eV on average (at worst 1.16 too low).", "doubts": ["Some of these results are doubtful; see the notes after them."], "barrier_eV": 1.34, "notes_on_the_results": {"doubts": ["In r²SCAN the search met a form with two or more host atoms on other elements' sites, 1.3 eV under the path's top. It doesn't follow such forms, and a path through them could be lower."]}}, {"method": "HSE06", "program": "dft", "how": "r²SCAN's value, plus the change from r²SCAN to HSE06 in self-consistent single points, in 96 sites at 520 eV with one mean-value k-point.", "known_error": "It missed 5 measured barriers in oxides by 0.44 eV on average (at worst 1.17 too low).", "doubts": ["Some of these results are doubtful; see the notes after them."], "barrier_eV": 2.05, "notes_on_the_results": {"doubts": ["In earlier runs, with structures that HSE06 relaxed itself, its barrier was 2.17 eV, so r²SCAN's may not suit this or the later methods."]}}, {"method": "RPA+ on r²SCAN's orbitals", "program": "dft", "how": "r²SCAN's value, plus the change from r²SCAN to exact exchange with random-phase correlation and a local short-range correction, evaluated once on r²SCAN's orbitals. That is for the whole cell of 96 sites at 500 eV, without the cores' correlation, at the one k-point (½, ½, 0).", "known_error": "It missed 5 measured barriers in oxides by 0.47 eV on average (at worst 1.16 too low). Another k-point moved its change by up to 0.24 eV in a test with a small gap, and by 0.03 or less in four others.", "barrier_eV": 1.85, "each_run_with_its_scf": ["36.0 minutes on 60 vCPUs, with 42 GiB", "74.4 minutes on 60 vCPUs, with 42 GiB"]}, {"method": "RPA+ on HSE06's orbitals", "program": "dft", "how": "HSE06's value, plus the change from HSE06 to exact exchange with random-phase correlation and a local short-range correction, evaluated once on HSE06's orbitals. That is for the whole cell of 96 sites at 500 eV, without the cores' correlation, at the one k-point (½, ½, 0).", "known_error": "It missed 5 measured barriers in oxides by 0.47 eV on average (at worst 1.16 too low). Other k-points moved its change by up to 0.05 eV in five hops in Si and Ge.", "barrier_eV": 1.95, "each_run_with_its_scf": ["74.6 minutes on 60 vCPUs, with 60 GiB", "83.5 minutes on 60 vCPUs, with 60 GiB"]}, {"method": "CCSD(T) embedded in RPA+", "program": "dft", "how": "The value in RPA+ on HSE06's orbitals, plus the change when coupled cluster with singles, doubles and perturbative triples replaces it for a region around the defect, in the same cell and at the same k-point. It keeps about 8 to 11 virtual natural orbitals for each occupied one, with an MP2 correction for more. The rest of the crystal stays in RPA+.", "known_error": "It missed 5 measured barriers in oxides by 0.46 eV on average (at worst 1.13 too low). A larger region or more virtual orbitals moved it by up to 0.03 eV in five simple closed-shell hops.", "why_null": "It wasn't run, since a region of whole shells, with all the nearest neighbours of the atoms that change, would have over about 48 occupied orbitals, the limit that was set for these machines' memory.", "barrier_eV": null}], "structures": {"about": "r²SCAN's places in the smaller cell, in Å, of the atoms near the change, at the minimum and then at the saddle, where like atoms are paired by nearness. The saddle needn't lie beside the minimum, so the arrows needn't show a single hop, and an atom's periodic image may be nearer to the guest than the place that is shown.", "unit_cell_ang": [[4.246, 0.0, 0.0], [0.0, 4.246, 0.0], [0.0, 0.0, 4.246]], "supercell_ang": [[8.491, 0.0, 8.491], [0.0, 8.491, 8.491], [-8.491, 0.0, 8.491]], "atoms": ["C 0.00 0.00 0.00 → -0.07 -0.03 -0.07", "O 0.26 4.53 0.26 → -0.37 3.68 -0.37", "O 0.48 1.10 0.48 → 0.41 1.05 0.41", "O -0.90 0.17 -0.90 → -0.98 0.15 -0.98", "Cu 1.31 5.59 1.31 → 1.31 5.48 1.31", "Cu 1.29 3.47 -0.83 → 1.56 3.69 -0.29", "Cu -0.83 3.47 1.29 → -0.29 3.69 1.57", "Cu -0.82 5.57 -0.82 → -0.63 5.53 -0.63", "Cu -1.12 2.09 -1.12 → -1.12 2.11 -1.12", "Cu 1.24 -1.44 -0.44 → 1.19 -1.45 -0.48", "Cu -0.44 -1.44 1.24 → -0.48 -1.45 1.19", "Cu -2.84 3.66 -1.14 → -3.05 3.47 -1.30", "Cu -1.14 3.66 -2.84 → -1.30 3.47 -3.05", "Cu 1.74 1.45 1.74 → 1.64 1.53 1.64", "Cu -2.92 -1.18 -0.76 → -2.93 -1.15 -0.77", "Cu -0.76 -1.18 -2.92 → -0.77 -1.15 -2.93", "O -1.76 2.29 2.36 → -1.65 2.41 2.31", "O 2.36 2.29 -1.76 → 2.31 2.41 -1.65"]}, "run_times": ["r²SCAN single point, in the DFT code, 2 runs (97 atoms): 16 to 21 s each on 16 vCPUs (AMD EPYC).", "HSE06 single point, in the DFT code, 2 runs (97 atoms): 77 to 82 s each on 16 vCPUs (AMD EPYC).", "RPA+ single point on r²SCAN's orbitals, in the DFT code, 2 runs (97 atoms): 2,163 to 4,464 s each on 60 vCPUs (AMD EPYC, Intel Xeon).", "RPA+ single point on HSE06's orbitals, in the DFT code, 2 runs (97 atoms): 4,480 to 5,012 s each on 60 vCPUs (AMD EPYC, Intel Xeon)."]}